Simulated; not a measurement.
{"formula": "Ca5Al2P6", "space_group": "Pbam", "property": "spin–orbit splittings at the band edges", "method": {"name": "r²SCAN with spin–orbit coupling", "program": "dft", "known_error": "In our tests on 11 semiconductors with no atom heavier than tellurium, r²SCAN's split-off energies were typically 5% under the measured ones (in Carrier and Wei, arXiv:cond-mat/0403409), while its gaps are usually too narrow, and its spin splittings have had only one test against measurement (Sakano et al., arXiv:1205.3005)."}, "notes": ["The bands, and so the gap, were made self-consistent with spin–orbit coupling, with no atom moved.", "The crystal has an inversion, which with time reversal keeps every level twofold, so no band's spins are split.", "Coordinates of k are in the reciprocal axes of the conventional cell."], "structure": {"cell": {"a": 11.111, "b": 12.765, "c": 4.026}, "sites": [["Ca", "2a", 0, 0, 0], ["Ca", "4g", 0.0891, 0.2536, 0], ["Ca", "4g", 0.1782, 0.5101, 0], ["Al", "4h", 0.1707, 0.7115, 0.5], ["P", "4g", 0.1592, 0.8134, 0], ["P", "4h", 0.0139, 0.4121, 0.5], ["P", "4h", 0.1594, 0.1008, 0.5]], "relaxed_in": "r²SCAN", "starting_structure": "a calculated one from the Alexandria database"}, "values": {"r²SCAN_gap_without_the_coupling_eV": 0.81, "r²SCAN_gap_with_the_coupling_eV": 0.81, "valence_top_at": "near k = (0.38, 0.46, 0)", "conduction_bottom_at": "near k = (0, 0.46, 0)", "valence_spin_splitting_meV": 0, "valence_spin_splitting_coefficient_α_eV_Å": 0, "conduction_spin_splitting_meV": 0, "conduction_spin_splitting_coefficient_α_eV_Å": 0}, "ground_state": {"method": "r²SCAN", "program": "dft", "energy_above_hull_meV_per_atom": 12, "magnetic_order": "none"}, "notes_on_the_results": {"notes": ["Without the coupling, neither edge is a threefold level that lies clear of the other bands, so no split-off energy is given.", "The remaining notes are on the crystal's structure and ground state.", "At its size, the gap in r²SCAN is typically 20 to 40% too narrow, by our tests, and can be under half the real one."]}, "run_times": {"this_property": ["r²SCAN+SOC single point with band energies (26 atoms, 32 k-points, with a search for the band edges over many further k-points): 55 s on 16 vCPUs (AMD EPYC)."]}}